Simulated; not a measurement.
{"formula": "NaPb2GaO6", "space_group": "R3", "property": "orbital make-up of the electronic states", "method": {"name": "r²SCAN, with Löwdin's projections of the states", "program": "our DFT code", "known_error": "In our tests on 61 crystals, our DFT code and VASP agreed within 0.05 eV on a centre and 1 point on a share nine times in ten, but another choice of orbitals often changes a share by 10 to 60% of itself, and typically moves a centre by 0.1 eV, or by 0.3 for an early metal's d and 0.7 for a metal's p."}, "notes": ["Our DFT code projects the states on free atoms' orbitals, made orthogonal by Löwdin's method, and our own script averages over energy, so counts and shares are approximate.", "A shell's centre is the mean energy of the middle 80% of its filled states, over all its element's atoms, and its marks are the means around their 10% and 90% points. Its count includes its share of the bonds, so a formally empty shell has one too.", "What a shell has below the lowest energy that is counted, as in the 2s bands of N, O and F, is left out, so its count can be short.", "Energies are from the valence-band top, and states are counted down to −12 eV, or −17 for Pb 6s and Ga 4s. A shell may have gaps between its marks, so its centre is a mean and needn't be a level. Weight in a distant band can pull a mark far out, and the centre too.", "The shares of the highest filled and the lowest empty state are means over any states that are degenerate with them. Those within 0.3 eV can differ, since a flatter band nearby can outweigh that state.", "The rest of the states lies in shells that aren't named, such as most elements' outer s, or in no orbital, as between the atoms. Most metals' empty p shells aren't projected on, so their neighbours' counts and shares take in part of that weight.", "These states are calculated without spin–orbit coupling, which would split Pb 6p."], "values": {"filled_shells": {"Pb 6s": {"electrons_per_atom": 1.0, "centre_eV": -6.58, "lower_mark_eV": -7.8, "upper_mark_eV": -4.2}, "Pb 6p": {"electrons_per_atom": 0.9, "centre_eV": -2.85, "lower_mark_eV": -4.3, "upper_mark_eV": -1.3}, "Ga 4s": {"electrons_per_atom": 0.5, "centre_eV": -5.0, "lower_mark_eV": -6.9, "upper_mark_eV": -3.8}, "Ga 4p": {"electrons_per_atom": 0.7, "centre_eV": -2.87, "lower_mark_eV": -4.2, "upper_mark_eV": -1.5}, "O 2p": {"electrons_per_atom": 4.9, "centre_eV": -1.65, "lower_mark_eV": -4.7, "upper_mark_eV": -0.2}}, "shares_within_0.3_eV_of_the_valence_band_top_percent": {"O 2p": 96, "the rest": 3}, "shares_within_0.3_eV_of_the_conduction_band_bottom_percent": {"O 2p": 51, "Pb 6s": 21, "Ga 4s": 3, "Pb 6p": 2, "Ga 4p": 1, "the rest": 21}, "shares_of_the_highest_filled_state_percent": {"O 2p": 97, "the rest": 2}, "shares_of_the_lowest_empty_state_percent": {"O 2p": 49, "Pb 6s": 20, "Ga 4s": 4, "Pb 6p": 1, "Ga 4p": 1, "the rest": 24}}, "structure": {"cell": {"a": 5.463, "c": 14.597}, "sites": [["Na", "3a", 0, 0, 0], ["Pb", "3a", 0, 0, 0.2157], ["Pb", "3a", 0, 0, 0.7209], ["Ga", "3a", 0, 0, 0.5139], ["O", "9b", 0.027, 0.3349, 0.1164], ["O", "9b", 0.0631, 0.6801, 0.2729]], "relaxed_in": "r²SCAN", "starting_structure": "a calculated one from the Alexandria database"}, "ground_state": {"method": "r²SCAN", "program": "our DFT code", "energy_above_hull_meV_per_atom": 21, "magnetic_order": "none"}, "notes_on_the_results": {"notes": ["The remaining notes are on the crystal's structure and ground state.", "At its size, the gap in r²SCAN is typically 20 to 40% too narrow, by our tests, and can be under half the real one."]}, "run_times": {"this_property": ["Our DFT code, r²SCAN single point with density of states (10 atoms, 7×7×7 k-mesh, 12×12×12 k-mesh for the density of states): 33 s on 16 vCPUs (Intel Xeon)."]}}